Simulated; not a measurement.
{"formula": "Sr2YPd4Ge3", "space_group": "P-4m2", "property": "plasma frequency and Fermi velocity", "method": {"name": "r²SCAN", "program": "The DFT code and BoltzTraP2 26.3.1", "known_error": "In our tests on 28 metals, its plasma frequencies missed the measured ones by 13% in the median and were mostly too high, most of all in the magnets Fe and FeSn, at 1.7 and 2.6 times the measured."}, "notes": ["BoltzTraP2 interpolated the bands from 252 irreducible k-points. The sums over the Fermi surface are at 300 K, without spin–orbit coupling. The plasma frequency is Drude's, unscreened. All electrons are taken to have one mean free path λ, which isn't calculated. Correlations that make electrons heavier are left out."], "structure": {"cell": {"a": 4.368, "c": 11.084}, "sites": [["Sr", "2g", 0, 0.5, 0.2715], ["Y", "1a", 0, 0, 0], ["Pd", "1c", 0.5, 0.5, 0.5], ["Pd", "1d", 0, 0, 0.5], ["Pd", "2g", 0, 0.5, 0.842], ["Ge", "1b", 0.5, 0.5, 0], ["Ge", "2g", 0, 0.5, 0.6166]], "relaxed_in": "r²SCAN", "starting_structure": "a calculated one from the Alexandria database"}, "values": {"plasma_frequency_eV": 3.48, "rms_fermi_velocity_1e5_m_per_s": 4.7, "resistivity_times_mean_free_path_1e-16_ohm_m2": 19.7, "lowest_plasma_frequency_eV": 2.34, "highest_plasma_frequency_eV": 3.93, "resistivity_times_mean_free_path_along_best_axis_1e-16_ohm_m2": 15.2, "resistivity_times_mean_free_path_along_worst_axis_1e-16_ohm_m2": 47.5}, "ground_state": {"method": "r²SCAN", "program": "dft", "energy_above_hull_meV_per_atom": 72, "magnetic_order": "none"}, "notes_on_the_results": {"notes": ["The plasma frequency is 3.93 eV in the ab plane and 2.34 along c, with a root mean square of 3.48. On their own k-mesh, these sums have 0.44 states per eV and atom at the Fermi level.", "The resistivity times λ is 15.2 × 10⁻¹⁶ Ω m² in the ab plane and 47.5 along c, with a harmonic mean of 19.7."]}, "run_times": {"this_property": ["r²SCAN single point with band energies (10 atoms, 200 k-points, bands at 50 k-points): 39 s on 4 vCPUs (AMD EPYC).", "r²SCAN single point with band energies, 4 runs (10 atoms, 200 k-points): from 14 s (bands at 105 k-points) to 46 s (bands at 320 k-points) on 16 vCPUs (AMD EPYC), summing to 2.2 min.", "BoltzTraP2, band interpolation and Boltzmann transport, 3 runs (10 atoms, 7 bands): from 4 s (50 irreducible k-points) to 4 s (252 irreducible k-points) on 4 vCPUs (AMD EPYC), summing to 12 s.", "Together these used 38 vCPU-minutes."]}}